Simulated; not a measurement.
{"formula": "Ba3Ir(CN)3", "space_group": "P6_3/m", "property": "point defect", "of": {"defect": "Ir vacancy"}, "method": {"name": "r²SCAN supercell at one k-point, searched from several starting structures in PBEsol, corrected for its size, and set against HSE06's band edges", "program": "VASP 6.6.1, with our DFT code for the band edges and the permittivity, our DFT code for the search for higher spins, and pydefect 0.10.1 for the correction", "known_error": "This sort of defect wasn't checked systematically, but donors' levels deeper than 0.1 eV were 0.4 eV from measured ones on average, and anion vacancies' 0.6 eV; formation energies were 0.5 eV off for Schottky and Frenkel pairs, nearly all in halides, and a like calculation of neutral oxygen vacancies was 0.8 eV off."}, "notes": ["Charges from +3 to −3 were calculated, in a supercell of 60 atoms whose images lie 10.9 Å apart. There, at one mean-value k-point, away from Γ, VASP relaxed 24 defect structures with PBEsol, and then, with r²SCAN, the best at each charge that the defect held. A relaxation stops, often at its first step in the second functional, once it is predicted to gain under 4 meV more in the first or 8 meV in the second, and that gain is counted. One that runs out of steps may have up to 50 meV left. The size correction (after Kumagai and Oba) uses a static permittivity of 11.6 to 14.3 by axis.", "N₂ is taken as no richer than at 1000 K and 1 bar, and all else is at 0 K."], "caution": "Some of these results are doubtful; see the notes after them.", "values": {"host_band_gap_eV": 1.14, "stable_charges": null, "transition_levels": [{"charges": "+2/+1", "above_valence_band_eV": null, "below_conduction_band_eV": null}, {"charges": "+1/0", "above_valence_band_eV": null, "below_conduction_band_eV": null}], "formation_energy_with_fermi_level_at_valence_band_top_eV": {"+2": null, "+1": 2.19, "0": null}, "formation_energy_with_fermi_level_in_mid_gap_eV": 2.75, "growth_for_these_energies": {"favours_the_defect": "most", "chemical_potentials_from_elements_at_0_K_eV": {"Ir": -1.85}, "in_equilibrium_with": ["solid BaCN₂ from our own calculations", "solid Ba₂C₃ from our own calculations", "solid Ba₃N from the Materials Project"]}, "opposite_growth": {"chemical_potentials_from_elements_at_0_K_eV": {"Ir": 0.0}, "in_equilibrium_with": ["elemental Ir"], "adds_to_formation_energy_eV": 1.85}, "unpaired_electrons": {"+2": 1, "+1": null}}, "structure": {"cell": {"a": 9.267, "c": 5.793}, "sites": [["Ba", "6h", 0.3757, 0.0715, 0.25], ["Ir", "2c", "1/3", "2/3", 0.25], ["C", "6h", 0.1477, 0.6994, 0.25], ["N", "6h", 0.0303, 0.7262, 0.25]], "relaxed_in": "r²SCAN", "starting_structure": "a calculated one from the Materials Project"}, "ground_state": {"method": "r²SCAN", "program": "our DFT code", "energy_above_hull_meV_per_atom": 0, "magnetic_order": "none"}, "notes_on_the_results": {"notes": ["Aligned by the mean electrostatic potential, HSE06's valence-band top lies 0.20 eV below r²SCAN's, and its conduction-band bottom 0.24 eV above r²SCAN's, whose gap is 0.69 eV with the supercell's settings. These values leave out spin–orbit coupling, which hardly changes the ground state's gap. Unless it is said below, a deep level stays put while those edges move, so its depth changes by that edge's shift.", "The level (+1/0) isn't settled: at a charge of 0, its electron might trap itself in so polar a crystal, and no distortion that would trap it was calculated. Whatever that state's energy, the charges +1 and −1 cross 0.91 eV above the valence-band top and 0.22 eV below the conduction-band bottom, so the donor level is at least that deep.", "At a charge of +1, one C atom nearby moves 1.4 Å towards the site, and then has 1 C at 1.30 Å and 1 N at 1.31 Å, while one other C atom moves 0.9 Å away from the site. At a charge of +2, with one unpaired electron and 54% of the atoms' spin on three N and three Ba, its 3 nearest C (at first 1.89 Å away) move about 0.8 Å outwards. At a charge of −1, with two unpaired electrons and 55% of the atoms' spin on one C, one N and three Ba, one N atom nearby moves 1.8 Å towards the site, and then has 1 C at 1.29 Å, and two C have formed a bond of 1.30 Å.", "Where a closed shell's last filled and first empty orbitals lay close in energy and were at least partly localised, our DFT code relaxed it in r²SCAN both without spin and as a triplet. For the charge of −1, where they lay 0.37 eV apart, the triplet was then relaxed in VASP too, and there it lies 0.54 eV lower than the closed shell once the spread carriers have moved with the band edges (0.06 eV lower before), and so takes its place. No state with opposed spins and no net moment was sought.", "The following capture's numbers are only for information, and aren't settled, since the energy of one of its two charges isn't. At a charge of +2 the defect can capture an electron from the conduction-band bottom, which frees 0.89 eV. The atoms then rearrange, by 15.2 amu^½ Å in mass-weighted distance, and give 0.39 eV to phonons, so the emission peaks at 0.50 eV. Of that relaxation, 0.15 eV is the correction for the cell's size, mostly for the ions' polarisation beyond it. The motion and its forces are only those within the cell. An atom moves by 1.5 Å or more, so that distance is too long if a like site lies nearer. By the forces that set off that motion, the phonons' mean energy is 45 meV, and so the Huang–Rhys factor is 8.7. That makes the band 0.31 eV wide at half its height in the cold, and 0.37 eV at 300 K. The two states' parabolas cross 0.16 eV up, which is the classical barrier to capture without light. Any error in HSE06's gap passes into these energies. One pair of parabolas doesn't describe so long a move, so the phonons' energy, the Huang–Rhys factor and the barrier can't be trusted. In our tests in GaN, this method's emission peaks were 0.15 to 0.9 eV too low.", "The spin isn't settled, since with two unpaired electrons the charge of +1 lies only about 0.03 eV higher than with none.", "This method gives each carrier all of its band edge's move from r²SCAN to HSE06, or none of it, though a carrier may really take a part. Carriers that several atoms near the defect share are given none, which may leave the calculated state too low at a charge of +3 and +2. Carriers in a wide orbital are given all of it, which raises the calculated state by 0.2 eV at a charge of −2 and 0.2 eV at −3, and may be too much. So the energy at a charge of +3, +2, −2 or −3 turns on that, and isn't settled. That leaves the list of stable charges and the level (+2/+1) unsettled.", "These further numbers aren't settled. A state at a charge of 0 isn't counted, since a carrier might trap itself more deeply. If it is counted, then by r²SCAN's own states, at +3, +2, +1, 0, −1, −2 and −3, (+1/0) lies 0.38 eV below the conduction-band bottom, and (0/−1) lies 0.07 eV below the conduction-band bottom.", "Whether a charge more negative than 0 is stable isn't known, since that turns on an energy that this method can't give.", "These numbers aren't settled, and are only for information. The charges that came out stable are +2, +1 and −1. With the Fermi level at the valence-band top, the formation energy came out at 1.98 eV at a charge of +3, 1.94 eV at +2, 3.28 eV or less at 0, 4.01 eV at −1, 5.54 eV at −2 and 7.45 eV at −3. A bound isn't a run's energy, but that of the next charge with a weakly bound carrier added. Counted from the valence-band top, the runs put the level (+2/+1) at 0.25 eV and the level (+1/−1) at 0.91 eV.", "Each charge's spin was chosen at a k-point that splits degenerate levels, and in PBEsol unless another came close there or a triplet was run as above, so a higher one may be the true one. Only the nearest neighbours are listed, so longer bonds may be left out.", "The remaining notes are on the crystal's structure and ground state.", "At its size, the gap in r²SCAN is typically 20 to 40% too narrow, by our tests, and can be under half the real one."]}, "run_times": {"this_property": ["Our DFT code, r²SCAN single point (20 atoms, 36 k-points): 18 s on 4 vCPUs (AMD EPYC).", "Our DFT code, HSE06 single point with band energies (20 atoms, 45 k-points, bands at 2 k-points): 2.6 min on 16 vCPUs (AMD EPYC).", "Our DFT code, HSE06 single point (20 atoms, 45 k-points): 1.8 min on 16 vCPUs (AMD EPYC).", "Our DFT code, r²SCAN single point with band energies (20 atoms, 80 k-points, bands at 4 k-points): 19 s on 4 vCPUs (AMD EPYC).", "Our DFT code, r²SCAN DFPT Γ-point phonons, permittivity and Born charges with their ground state (20 atoms, 96 k-points, further k-points of its own for the field's response): 99 s on 16 vCPUs (AMD EPYC).", "pydefect, finite-size charge corrections, 35 runs: 2 to 4 s each on 4 vCPUs, summing to 82 s.", "Our DFT code, r²SCAN relaxation of a supercell's atoms, to compare its spins, 2 runs (59 atoms, 1 k-point): 1.8 min (3 steps) and 8.3 min (spin-polarised, 7 steps) on 4 vCPUs (Intel Xeon).", "Its runs, timed or not, include those on the perfect crystal, and any on an element, but not those behind its hull of competing phases."]}}